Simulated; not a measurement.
{"formula": "Ba2MgSi2O7", "space_group": "C2/c", "property": "point defect", "of": {"defect": "K on Ba's site"}, "method": {"name": "HSE06 supercell at one k-point, with the atoms held where r²SCAN left them after a search in PBEsol, and corrected for its size", "program": "VASP 6.6.1, with our DFT code for the band gap and the permittivities, and pydefect 0.10.1 for the correction", "known_error": "Only two deep acceptors' levels were checked, which were 0.06 and 0.13 eV deeper than measured; it binds localised holes less deeply than our study in r²SCAN, by up to 2 eV in the widest gaps."}, "notes": ["Charges from +1 to −1 were calculated, in a supercell of 72 atoms whose images lie 9.6 Å apart. There, at one mean-value k-point, away from Γ, VASP relaxed ten defect structures with PBEsol, and then, with r²SCAN, the best at each charge that the defect held. A relaxation stops, often at its first step in the second functional, once it is predicted to gain under 4 meV more in the first or 8 meV in the second, and that gain is counted. One that runs out of steps may have up to 50 meV left. The size correction (after Kumagai and Oba) uses a static permittivity of 7.3 to 9.7 by axis.", "Only the nearest neighbours are listed, so longer bonds may be left out.", "The remaining notes are on the crystal's structure and ground state.", "The gap in r²SCAN is typically 20 to 30% too narrow, by our tests."], "caution": "Some of these results are doubtful; see the notes after them.", "values": {"host_band_gap_eV": 6.25, "stable_charges": [0, -1], "further_charges_may_be_stable": true, "transition_levels": [{"charges": "0/-1", "above_valence_band_eV": 0.65, "below_conduction_band_eV": 5.6}]}, "structure": {"cell": {"a": 8.429, "b": 10.739, "c": 8.463, "beta": 110.77}, "sites": [["Ba", "8f", 0.2264, 0.0437, 0.4742], ["Mg", "4e", 0, 0.7417, 0.25], ["Si", "8f", 0.1145, 0.2835, 0.1367], ["O", "4e", 0, 0.3343, 0.25], ["O", "8f", 0.0291, 0.3523, 0.9551], ["O", "8f", 0.1105, 0.1337, 0.132], ["O", "8f", 0.1983, 0.1567, 0.7673]], "relaxed_in": "r²SCAN", "starting_structure": "a calculated one from the Materials Project"}, "ground_state": {"method": "r²SCAN", "program": "our DFT code", "energy_above_hull_meV_per_atom": 0, "magnetic_order": "none"}, "notes_on_the_results": {"notes": ["VASP then ran HSE06 on two of the defect's structures and on the perfect cell, with the atoms held. Those are the states that were stable in r²SCAN or might become so, and the hybrid hasn't tested any other charge. The valence-band top is the perfect cell's highest level, moved by r²SCAN's step from its k-point to the true top, and the gap of 6.3 eV is HSE06's by our DFT code.", "As the Fermi level rises through the gap, the defect's charge goes from 0 to −1. (0/−1) lies 0.65 eV above the valence-band top and 5.60 eV below the conduction-band bottom. No positive state was found to be stable in the gap (but no starting structure put a second hole into the first one's distortion).", "Counting from the valence-band top, the study from r²SCAN's energies, in the same gap, has (0/−1) at 1.49 eV. That study's energy at a charge of 0 isn't plain r²SCAN's, whose self-interaction tends to spread a carrier. The trapped hole's energy is taken from its orbital, as calculated in the same structure without that carrier.", "At a charge of −1, it has 8 O at 2.76 to 3.02 Å, where Ba had 8 O at 2.70 to 2.94 Å. At a charge of 0, with one unpaired electron and 81% of the atoms' spin on one O, it has 8 O at 2.77 to 2.98 Å, where Ba had 8 O at 2.70 to 2.94 Å.", "With self-interaction taken out, the study in r²SCAN traps a hole 1.49 eV from the valence-band top, at a charge of 0. Methods can differ by half an eV or more on such a carrier, even on one structure.", "HSE06 often makes so wide a gap too narrow, by a few tenths of an eV or, in the widest, by over 2 eV, so levels may lie further from one edge or both than is given, and one just inside the true gap may be missed.", "Another form of this crystal is 1 meV per atom lower, so this one may be unstable to a distortion that this supercell can't hold."]}, "run_times": {"this_property": ["Our DFT code, r²SCAN single point (24 atoms, 30 k-points): 12 s on 4 vCPUs (AMD EPYC).", "Our DFT code, HSE06 single point with band energies (24 atoms, 18 k-points, bands at 1 k-point): 72 s on 16 vCPUs (AMD EPYC).", "Our DFT code, r²SCAN single point with band energies (24 atoms, 63 k-points, bands at 4 k-points): 9 s on 16 vCPUs (AMD EPYC).", "Our DFT code, r²SCAN DFPT Γ-point phonons, permittivity and Born charges with their ground state (24 atoms, 30 k-points, further k-points of its own for the field's response): 49 s on 16 vCPUs (AMD EPYC).", "pydefect, finite-size charge corrections, 19 runs: 2 to 3 s each on 4 vCPUs (AMD EPYC), summing to 41 s.", "Its runs, timed or not, include those on the perfect crystal, and the semilocal search for the defect's structures."]}}